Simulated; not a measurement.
{"formula": "Ba4HfAs4", "space_group": "P4_2/nmc", "property": "refractive index and optical absorption", "method": {"name": "r²SCAN+rVV10 by independent particles, moved to HSE06's gap, without excitons, local fields, phonons or spin–orbit coupling", "program": "dft", "known_error": "In our tests on 54 crystals with direct gaps over 1.2 eV, it missed the refractive index measured below the gap by 3% on average, while Abbe numbers were about a quarter too high, and absorption near the edge was often only half the measured."}, "notes": ["The onsets share the error of HSE06's gap. In our tests on 150 semiconductors to which it gave 1 to 4 eV, HSE06 missed the measured gap by 0.3 eV on average, and was up to about 1 eV too narrow in ionic ones."], "caution": "Some of these results are doubtful; see the notes after them.", "structure": {"origin_choice": 2, "cell": {"a": 9.409, "c": 7.109}, "sites": [["Ba", "8g", 0.25, 0.0255, 0.584], ["Hf", "2a", 0.75, 0.25, 0.75], ["As", "8g", 0.25, 0.5238, 0.0458]], "relaxed_in": "r²SCAN+rVV10", "starting_structure": "a calculated one from the Alexandria database"}, "values": {"refractive_index_at_long_wavelengths": 2.82, "electronic_permittivity": 7.97, "refractive_index_at_589_nm": 3.49, "refractive_index_at_589_nm_by_polarisation": {"across c": 3.47, "along c": 3.58}, "birefringence_at_long_wavelengths": 0.063, "birefringence_at_589_nm": 0.115, "abbe_number": null, "onset_of_direct_absorption_at_1_per_μm_eV": 1.58, "onset_above_band_gap_eV": 0.21, "onset_of_direct_absorption_at_10_per_μm_eV": 2.01, "direct_absorption_at_589_nm_per_μm": 16, "efficiency_of_an_ideal_solar_cell_0.5_μm_thick_by_direct_absorption_percent": 27.7}, "ground_state": {"method": "r²SCAN+rVV10", "program": "dft", "energy_above_hull_meV_per_atom": 21, "magnetic_order": "none"}, "notes_on_the_results": {"notes": ["Every transition is moved up by 0.35 eV, which makes the least direct gap 1.39 eV, as in HSE06. That is also its band gap, to within 0.02 eV.", "The transition across r²SCAN+rVV10's least direct gap, at Γ, is forbidden or nearly so: its Kane energy 2|p|²/m is under 0.01 eV. The first transition at that point whose mean Kane energy is 1 eV or more lies 0.57 eV higher.", "Some polarisation reaches 1 per μm at 1.56 eV, and at 1.87 eV all of them do, a spread of 0.32 eV. By axis, it is first reached at 1.56 eV across c and 1.87 eV along c.", "Up to 8 eV, the mean ε₂, smoothed, has peaks of 8.4 at 3.3 eV, 9.2 at 4.5 eV and 9.2 at 5.4 eV.", "Light of 589 nm lies above the direct gap, so the index there is the real part of a complex one, which we haven't tested and which can change fast with the wavelength. The mean index doesn't rise from 656 nm to 486, where it is 3.43 and 3.14, so it has no Abbe number.", "Sunlight (AM1.5G) offers 33.8 mA/cm² above the band gap of 1.38 eV, of which a film 500 nm thick on a mirror, with no reflection at its front, absorbs 28.0. With only the radiative loss of a perfect absorber with that gap, a film's efficiency would be 27.7%.", "Spin–orbit coupling, which is left out, narrows the least direct gap by 0.10 eV, and may move the onsets by as much.", "The remaining notes are on the crystal's structure and ground state.", "The crystal lies 21 meV per atom above another structure of this formula, one built by analogy with a form of Ba₄TiAs₄, in space group P-43n.", "At its size, the gap in r²SCAN+rVV10 is typically 20 to 40% too narrow, by our tests, and can be under half the real one."]}, "run_times": {"this_property": ["HSE06 single point with band energies (18 atoms, 36 k-points, bands at 4 k-points): 34 s on 32 vCPUs (AMD EPYC).", "r²SCAN+rVV10 single point with independent-particle optics (18 atoms, 36 k-points, 157 empty bands): 7.9 min on 16 vCPUs (AMD EPYC).", "r²SCAN+rVV10 single point with independent-particle optics (18 atoms, 36 k-points, 1 k-point for the optics, 81 empty bands): 65 s on 4 vCPUs (AMD EPYC).", "Together these used 2.5 vCPU-hours."]}}